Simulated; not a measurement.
{"formula": "Zr2InC", "space_group": "P6_3/mmc", "property": "the elastic constants, and the bulk, shear and Young's moduli, in a hybrid", "method": {"name": "small strains in a hybrid, starting from the crystal as relaxed in B3LYP", "program": "dft", "run_in": "B3LYP", "as_run": ["The DFT code strained the relaxed crystal in B3LYP. Its stresses are corrected for a coarse k-mesh by runs of r²SCAN. r²SCAN has next to no gap there, so a second coarse mesh checks that correction. With unscreened exchange a metal's shear constants may be further off."], "in_general": "The crystal is strained slightly along each independent direction, in the hybrid that relaxed it and its own magnetic order. Each cell's atoms are relaxed on a coarse k-mesh, and r²SCAN's change of stress on a fine one corrects for that, except in a magnetic or correlated insulator, or where a strain nearly closes r²SCAN's gap. The moduli are Hill's means at 0 K. The DFT code relaxes the crystal and each strained cell's atoms, and gives the stresses. Our own scripts combine them and fit the constants.", "caveats": ["Those differ slightly, which adds to the error of any difference between the runs, and can by itself fail a check."]}, "caution": "Some of these results are doubtful; see the notes after them.", "values": {"bulk_modulus_in_GPa": 119, "shear_modulus_in_GPa": 82, "Young's_modulus_in_GPa": 200}, "structure": {"cell": {"a": 3.391, "c": 15.1}, "sites": [["Zr", "4f", "1/3", "2/3", 0.5816], ["In", "2c", "1/3", "2/3", 0.25], ["C", "2a", 0, 0, 0]], "relaxed_in": "B3LYP", "starting_structure": "a calculated one from the Materials Project"}, "notes_on_the_results": {"notes": ["The DFT code strained the relaxed crystal in B3LYP. Its stresses are corrected for a coarse k-mesh by runs of r²SCAN. r²SCAN has next to no gap there, so a second coarse mesh checks that correction. With unscreened exchange a metal's shear constants may be further off.", "Elastic constants in GPa (atoms relaxed under strains of about 2%, x along a and y in the plane of a and b): C₁₁ = 251, C₁₂ = 65.1, C₁₃ = 56.3, C₃₃ = 218, C₄₄ = 69.5.", "A polycrystal, by Hill's mean: bulk modulus 119 GPa, shear modulus 81.8 GPa, Young's modulus 200 GPa, Poisson's ratio 0.22.", "With 162 k-points on the coarse mesh in place of 128, the bulk and shear moduli are 119 and 85.0 GPa, and single strains' stiffnesses move by up to 8%.", "Held at B3LYP's lattice and not its own, and with its atoms relaxed, r²SCAN gives a bulk modulus of 115 GPa and a shear modulus of 84.4 GPa."], "on_the_method": {"caveats": ["With 162 k-points on the coarse mesh in place of 128, the bulk and shear moduli are 119 and 85.0 GPa, and single strains' stiffnesses move by up to 8%."]}}, "run_times": {"this_calculation": ["r²SCAN relaxation in a fixed cell for the elastic constants, 5 runs (8 atoms, 2,000 k-points): from 15 s (3 steps) to 1.7 min (5 steps) on 16 vCPUs, summing to 4.1 min.", "B3LYP relaxation in a fixed cell for the elastic constants, 4 runs (8 atoms, 128 k-points): from 46 s (3 steps) to 2.5 min (4 steps) on 16 vCPUs (AMD EPYC), summing to 7.1 min.", "r²SCAN single point for the elastic constants, 8 runs (8 atoms): from 4 s (128 k-points) to 25 s (162 k-points) on 4 vCPUs, summing to 2.2 min.", "r²SCAN single point for the elastic constants, 2 runs (8 atoms, 2,000 k-points): 31 to 33 s each on 4 vCPUs (Intel Xeon).", "r²SCAN single point for the elastic constants, 2 runs (8 atoms, 2,000 k-points): 12 to 13 s each on 16 vCPUs (AMD EPYC).", "B3LYP single point for the elastic constants, 4 runs (8 atoms, 162 k-points): 25 to 82 s each on 16 vCPUs (AMD EPYC), summing to 3.1 min.", "Together these used 4.1 vCPU-hours."]}}